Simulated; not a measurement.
{"formula": "Tl3U2VSe6", "space_group": "C2/m", "property": "Bader charges", "method": {"name": "r²SCAN+rVV10, with Bader's analysis of the density", "program": "our DFT code", "known_error": "In our tests on over 100 crystals, our DFT code's and VASP's mean charges of an element differed by 0.01 e in the median, and by about 0.3 e at most, in perchlorates, where our DFT code's match a calculation with all the electrons."}, "notes": ["A Bader charge is not an oxidation state: in a salt it's usually smaller, and in an alloy it also counts how the atoms share the space.", "Our own script averages the atoms' charges, and gives any maximum of the density on a bond between two like atoms of a non-metal or metalloid to those atoms.", "The values leave out spin–orbit coupling.", "The remaining notes are on the crystal's structure and ground state.", "A partly filled 5f shell has several states in r²SCAN, and a calculation can end in one that is up to 0.1 eV per atom above the lowest, with another gap and another ranking of the magnetic orders.", "The ground state's moments on uranium are the spins alone, without the orbital moments that spin–orbit coupling brings. The real moments on uranium, and their order, may be quite different, or they may vanish.", "r²SCAN puts the filled 5f levels of uranium too high and the empty ones too low, so the real gap may be much wider than r²SCAN's.", "r²SCAN+rVV10 can choose the wrong magnetic order, or give one to a crystal that really has none."], "caution": "The crystal's structure or ground state is in some doubt; see the notes after the results.", "structure": {"cell": {"a": 7.021, "b": 12.296, "c": 8.085, "beta": 107.05}, "sites": [["Tl", "2a", 0, 0, 0], ["Tl", "4g", 0, 0.3271, 0], ["U", "4h", 0, 0.165, 0.5], ["V", "2d", 0, 0.5, 0.5], ["Se", "4i", 0.2542, 0, 0.7079], ["Se", "8j", 0.2252, 0.342, 0.7004]], "relaxed_in": "r²SCAN+rVV10", "starting_structure": "a calculated one from the Alexandria database"}, "values": {"mean_charges_e": {"Tl": 0.55, "U": 1.87, "V": 1.26, "Se": -1.11}, "mean_basin_volumes_Å3": {"Tl": 30.2, "U": 21.6, "V": 12.9, "Se": 31.1}}, "ground_state": {"method": "r²SCAN+rVV10", "program": "our DFT code", "energy_above_hull_meV_per_atom": 23, "magnetic_order": "ferromagnetic", "kind_of_order_is_decided_in_this_method": false}, "notes_on_the_results": {"notes": ["The remaining notes are on the crystal's structure and ground state.", "A distortion to a lower symmetry strains the crystal by up to 1.0% and shifts atoms by up to 0.02 Å, which is averaged out in the structure that is given."]}, "run_times": {"this_property": ["Our DFT code, r²SCAN+rVV10 single point with Bader charges, with its SCF unconverged (24 atoms, 144 k-points, spin-polarised): 2.4 h on 16 vCPUs (Intel Xeon).", "Our DFT code, r²SCAN+rVV10 single point with Bader charges (24 atoms, 144 k-points, spin-polarised): 38 min on 32 vCPUs (Intel Xeon).", "Together these used 59 vCPU-hours."]}}